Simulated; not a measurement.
{"formula": "Rb2HgPtBr6", "space_group": "Fm-3m", "property": "orbital make-up of the electronic states", "method": {"name": "r²SCAN+rVV10, with Löwdin's projections of the states", "program": "our DFT code", "known_error": "In our tests on 61 crystals, our DFT code and VASP agreed within 0.05 eV on a centre and 1 point on a share nine times in ten, but another choice of orbitals often changes a share by 10 to 60% of itself, and typically moves a centre by 0.1 eV, or by 0.3 for an early metal's d and 0.7 for a metal's p."}, "notes": ["Our DFT code projects the states on free atoms' orbitals, made orthogonal by Löwdin's method, and our own script averages over energy, so counts and shares are approximate.", "A shell's centre is the mean energy of the middle 80% of its filled states, over all its element's atoms, and its marks are the means around their 10% and 90% points. Its count includes its share of the bonds, so a formally empty shell has one too.", "Energies are from the Fermi level, and states are counted down to −12 eV, or −17 for Rb 4p, Hg 5d and Br 4p. A shell may have gaps between its marks, so its centre is a mean and needn't be a level. Weight in a distant band can pull a mark far out, and the centre too.", "Densities of states are of both spins, and are converged to about 5%, except beside narrow peaks and in dips. Those at the Fermi level are averaged over about 0.1 eV, so beside a steep edge they take in its tail.", "The empty d shell of Rb isn't projected on, though those of Ca, Sr and Ba are. So the other atoms' figures take in part of that weight, and can read up to about a fifth higher than they would beside one of those three.", "The rest of the states lies in shells that aren't named, such as most elements' outer s, or in no orbital, as between the atoms. Most metals' empty p shells aren't projected on, so their neighbours' counts and shares take in part of that weight."], "caution": "The crystal's structure or ground state is in some doubt; see the notes after the results.", "values": {"filled_shells": {"Rb 4p": {"electrons_per_atom": 6.0, "centre_eV": -11.29, "lower_mark_eV": -11.3, "upper_mark_eV": -11.3}, "Hg 5d": {"electrons_per_atom": 9.9, "centre_eV": -6.9, "lower_mark_eV": -7.4, "upper_mark_eV": -5.7}, "Pt 5d": {"electrons_per_atom": 8.5, "centre_eV": -3.86, "lower_mark_eV": -5.8, "upper_mark_eV": -1.8}, "Br 4p": {"electrons_per_atom": 5.5, "centre_eV": -3.37, "lower_mark_eV": -5.9, "upper_mark_eV": -2.1}}, "states_at_the_fermi_level_per_eV_per_atom": 0.06, "mean_states_per_eV_per_atom_in_ranges_from_the_fermi_level": {"−1.5 to 0 eV": 0.11, "−0.3 to 0 eV": 0.025, "0 to 0.3 eV": 0.29, "0 to 1.5 eV": 0.2}, "shares_at_the_fermi_level_percent": {"Br 4p": 49, "Pt 5d": 41, "the rest": 9}, "states_at_the_fermi_level_per_eV_per_atom_of_its_element": {"Hg 5d": 0.002, "Pt 5d": 0.25, "Br 4p": 0.049}}, "structure": {"cell": {"a": 10.815}, "sites": [["Rb", "8c", 0.25, 0.25, 0.25], ["Hg", "4a", 0, 0, 0], ["Pt", "4b", 0.5, 0.5, 0.5], ["Br", "24e", 0.2661, 0, 0]], "relaxed_in": "r²SCAN+rVV10", "starting_structure": "a calculated one from the Alexandria database"}, "ground_state": {"method": "r²SCAN+rVV10", "program": "our DFT code", "energy_above_hull_meV_per_atom": 77, "magnetic_order": "none"}, "notes_on_the_results": {"notes": ["Within 1.5 eV of the Fermi level the density of states, per eV and atom and averaged over about 0.1 eV, is highest (0.33) at +0.20 eV. It stays above half of that from +0.03 to +0.93 eV. Within 1.5 eV of the Fermi level it is lowest (0.023) at −0.15 eV.", "These states are calculated without spin–orbit coupling, which would split Br 4p, Hg 5d, Pt 5d and Rb 4p.", "The remaining notes are on the crystal's structure and ground state.", "The ground state's bands, in r²SCAN+rVV10, touch or overlap only slightly, and that functional can close a real gap."]}, "run_times": {"this_property": ["Our DFT code, r²SCAN+rVV10 single point with density of states (10 atoms, 6×6×6 k-mesh, 11×11×11 k-mesh for the density of states): 12 s on 16 vCPUs (Intel Xeon)."]}}